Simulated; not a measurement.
{"material": "Hf0.5Zr0.5O2 with La on 6.25% of the cation sites, Gd on 6.25% of the cation sites and compensating vacancies on 3.12% of the O sites, stress-free", "series": ["Hf0.5Zr0.5O2 with 2 La on cation sites, 2 X on cation sites and 2 anion vacancies, in a cell of 32 formula units, stress-free: the element X changes", "Hf0.5Zr0.5O2 with n La on cation sites, n Gd on cation sites and n anion vacancies, in a cell of 32 formula units, stress-free: the number n changes", "Fluorite oxides with 2 La on cation sites, 2 Gd on cation sites and 2 anion vacancies, in a cell of 32 formula units, stress-free: the host changes", "Hf0.5Zr0.5O2 with 2 X on cation sites, 2 Gd on cation sites and 2 anion vacancies, in a cell of 32 formula units, stress-free: the element X changes"], "method": "Plane-wave PAW DFT in our DFT code, with static nuclei, in a neutral periodic cell of 32 formula units, Hf14Zr14La2Gd2O62. Structures were searched with the learned potential PET-MAD, which also proposed the steps, and relaxed on r²SCAN+rVV10's forces at the k-point (¼, ¼, ¼). Values in r²SCAN, PBEsol and LDA are each relaxed again in that functional, on its own lattice, and HSE06's are single points on the r²SCAN+rVV10 structures. Energies, gaps and charges are taken on four k-points that include Γ, after a search for lower electronic states, which also tries spin in the main method, and in the others if the gap is narrow. A gap is between the last filled and the first empty level there, a defect's included. The smooth cutoff is centred at 570 eV, or 510 eV in HSE06. The cell's edges are free and its angles held. The polar phase's long axis is a, its polar and spacer layers alternate along b, and its polar axis is c. Space groups are those of the pure oxides. The starting state was tested for a plateau by relaxing its atoms further, towards 0.001 eV/Å, and then its cell if they moved, and any fall of over 0.5 meV per formula unit was kept. The reversed states and any minimum on a route weren't tested so. The cations are in one fixed quasi-random arrangement. The 4f shell of Gd is held in the core. Coordinations are Hoppe's effective ones, with their weighted bond lengths. The dopants' and vacancies' sites aren't searched again in the reversed state, so it can differ in energy. Uniform reversal is a climbing elastic band on which the rows of anions along c are held in step, as is the ions' net shift along a and b. The atoms are otherwise free. A barrier is its top over the starting state. That top wasn't tested for a second unstable direction, so a lower way may lie beside it. The polarisation is half the charge that a reversal moves along c, by Berry phases. Those phases, and the images' and the reversed state's energies, are at (¼, ¼, ¼). The steepest slope is the field along c at which the band's own path would run downhill throughout. Nothing is relaxed in a field, so it only estimates the intrinsic coercive field. Real films switch by nuclei and moving walls, at lower fields. The free path holds no atoms, and its barrier depends on the cell's size. It was searched with PET-MAD, on which its way between the saddles rests. The other methods have only the saddle that is highest in the main one.", "known_errors": ["The checks against measurements give mean differences, for r²SCAN+rVV10 unless another method is named. Our marks were set beforehand. A value's is in brackets, and changes between compositions or stresses have to be within 50% of their size, with 80% going the right way.", "The polarisation by the tetragonal route, against spontaneous ones inferred from Y-doped HfO2 films: 12% off on 3 values (mark 20%). This met our marks.", "That polarisation, against √3 times the remanent one of (111) HfO2 films with Ce, Y or Zr: 2.1 times as large on 5 values (mark 20%); the changes are 46% off; 2 of 2 go the right way. This missed our marks. A remanent value counts only the part of a film that is polar and switches.", "The steepest slope of a uniform reversal's energy against its polarisation, on the route where it's least, against the coercive fields along c of (111) HfO2 films with Ce, Y or Zr: 7.7 times as large on 5 values (mark 50%). This missed our marks. Films switch by nuclei and moving walls.", "Barriers have no measured values. Other dopants weren't checked, nor the effects of vacancies or strain.", "VASP's r²SCAN+rVV10 differs by 4% on 22 barriers (of 74 meV per formula unit on average).", "In undoped crystals, on 24 barriers (of 106 meV per formula unit on average), the differences from the RPA are 5% for r²SCAN+rVV10, 7% for r²SCAN, 5% for PBEsol, 9% for LDA and 12% for HSE06.", "The free path is searched twice, the second time harder, and the lower sound one is kept. ", "Our DFT code warns that the Berry phases' mesh is coarse, but 2×2×4 k-points changed 15 polarisations by 0.3% at most.", "Another quasi-random arrangement of the dopants changed 48 uniform barriers by 11% on average, and 37 meV per formula unit at most."], "doubts": ["Some of these results are doubtful; see the notes after them."], "starting_state": {"r²SCAN+rVV10": {"a_b_c_A": [5.28, 5.1, 5.154], "volume_per_cation_site_A3": 34.7, "by_element": {"La": {"coordination": 7.0, "bond_A": 2.414, "bader_charge_e": 2.15}, "Hf": {"coordination": 6.5, "bond_A": 2.124, "bader_charge_e": 2.72}, "Zr": {"coordination": 6.5, "bond_A": 2.145, "bader_charge_e": 2.68}, "Gd": {"coordination": 6.7, "bond_A": 2.318, "bader_charge_e": 2.2}, "O": {"coordination": 3.3, "bond_A": 2.148, "bader_charge_e": -1.36}}, "mean_anion_shifts_from_fluorite_A": {"tetragonal_along_a": 0.308, "polar_along_c": 0.237, "antipolar_along_c": 0.232}}, "gap_eV": {"r²SCAN+rVV10": 4.19, "HSE06": 5.32}}, "uniform_reversal": {"by the tetragonal structure": {"motion": "The threefold oxygens go back through their fluorite sites, and the same layers end polar.", "no_band_to_a_reversed_state": "In r²SCAN+rVV10 the reversed state relaxed to a structure nearer to the tetragonal phase. It ended 0.27 Å rms from the pure tetragonal phase, with 0 atoms over 0.7 Å from its sites, and 15% of the way to the antipolar phase.", "r²SCAN+rVV10": {"tetragonal_minimum": "a distorted one, in which only 48% of the Hf and Zr that could have eight bonds keep them", "anions'_mean_travel_against_the_cations_A": 0.22, "effective_charge_of_an_anion_over_that_travel_e": -1.97, "images": {"charge_switched_uC_per_cm2": [0.0, 6.0, 13.1, 21.6, 27.7, 34.0, 38.8], "energy_meV_per_formula_unit": [0.0, 5.8, 17.2, 22.6, 19.7, 13.9, 10.2], "largest_force_left_eV_per_A": 0.06}}, "top": {"r²SCAN+rVV10": {"a_b_c_A": [5.237, 5.119, 5.15], "volume_per_cation_site_A3": 34.52, "by_element": {"La": {"coordination": 7.5, "bond_A": 2.416, "bader_charge_e": 2.15}, "Hf": {"coordination": 6.4, "bond_A": 2.129, "bader_charge_e": 2.73}, "Zr": {"coordination": 6.4, "bond_A": 2.146, "bader_charge_e": 2.69}, "Gd": {"coordination": 6.9, "bond_A": 2.324, "bader_charge_e": 2.2}, "O": {"coordination": 3.3, "bond_A": 2.153, "bader_charge_e": -1.36}}, "mean_anion_shifts_from_fluorite_A": {"tetragonal_along_a": 0.241, "polar_along_c": 0.107, "antipolar_along_c": 0.09}}, "gap_eV": {"r²SCAN+rVV10": 4.32, "HSE06": 5.47}}}, "with the layers changing roles": {"motion": "The spacer layers turn polar as the polar ones turn into spacers. Halfway is the Pbcn structure, or the tetragonal one where the antipolar shift vanishes.", "no_band_to_a_reversed_state": "In r²SCAN+rVV10 the reversed state relaxed to a structure nearer to the tetragonal phase. It ended 0.33 Å rms from the pure tetragonal phase, with 3 atoms over 0.7 Å from its sites, and 33% of the way to the polar phase."}, "across the cation planes": {"motion": "The threefold oxygens go on through a plane of cations, by the Pbcm structure. That moves charge the opposite way to the other two routes.", "barrier_meV_per_formula_unit": {"r²SCAN+rVV10": 158.1, "r²SCAN": 166.4, "PBEsol": 157.3, "HSE06": 183.5}, "polarisation_uC_per_cm2": {"r²SCAN+rVV10": 69.4, "r²SCAN": 70.0, "PBEsol": 70.0}, "steepest_slope_as_a_field_there_and_back_MV_per_cm": {"r²SCAN+rVV10": [17.9, 31.0], "r²SCAN": [18.7, 32.0], "PBEsol": [18.3, 29.4]}, "reversed_state's_energy_meV_per_formula_unit": {"r²SCAN+rVV10": 37.1, "r²SCAN": 36.9, "PBEsol": 34.6}, "r²SCAN+rVV10": {"anions'_mean_travel_against_the_cations_A": 0.774, "effective_charge_of_an_anion_over_that_travel_e": -2.01, "images": {"charge_switched_uC_per_cm2": [0.0, 6.4, 14.7, 25.2, 38.0, 52.3, 68.3, 81.7, 94.5, 105.8, 114.5, 121.3, 126.7, 132.7, 138.8], "energy_meV_per_formula_unit": [0.0, 7.7, 34.6, 75.1, 119.0, 149.6, 158.0, 152.3, 137.3, 122.3, 117.5, 108.5, 86.7, 46.9, 37.1], "largest_force_left_eV_per_A": 0.07}}, "top": {"r²SCAN+rVV10": {"a_b_c_A": [5.306, 5.034, 5.119], "volume_per_cation_site_A3": 34.18, "by_element": {"La": {"coordination": 6.9, "bond_A": 2.42, "bader_charge_e": 2.14}, "Hf": {"coordination": 6.0, "bond_A": 2.102, "bader_charge_e": 2.7}, "Zr": {"coordination": 6.3, "bond_A": 2.142, "bader_charge_e": 2.67}, "Gd": {"coordination": 6.4, "bond_A": 2.305, "bader_charge_e": 2.2}, "O": {"coordination": 3.1, "bond_A": 2.127, "bader_charge_e": -1.35}}, "mean_anion_shifts_from_fluorite_A": {"tetragonal_along_a": 0.345, "polar_along_c": 0.617, "antipolar_along_c": 0.616}}, "gap_eV": {"r²SCAN+rVV10": 3.73, "HSE06": 4.81}}}}, "lowest_free_path_found": {"search": "PET-MAD relaxed 2 paths, towards 1 reversed state. The one that was kept, by its r²SCAN+rVV10 top, began as the route across the cation planes, taken by single rows of oxygen. It has 12 high summits in PET-MAD, of which r²SCAN+rVV10 refined 1.", "barrier_meV_per_formula_unit": {"r²SCAN+rVV10": 81.8, "r²SCAN": 81.8, "PBEsol": 75.3, "LDA": 76.8, "HSE06": 82.4}, "r²SCAN+rVV10": {"barrier_eV_per_cell": 2.62, "barrier_over_the_lowest_uniform_one": 0.52, "rows_of_oxygen_at_the_top": {"under a fifth of the way": 0, "on their way": 3, "over four fifths of the way": 5}}, "top": {"r²SCAN+rVV10": {"a_b_c_A": [5.252, 5.127, 5.159], "volume_per_cation_site_A3": 34.73, "by_element": {"La": {"coordination": 7.2, "bond_A": 2.41, "bader_charge_e": 2.15}, "Hf": {"coordination": 6.6, "bond_A": 2.131, "bader_charge_e": 2.72}, "Zr": {"coordination": 6.4, "bond_A": 2.141, "bader_charge_e": 2.67}, "Gd": {"coordination": 6.6, "bond_A": 2.289, "bader_charge_e": 2.2}, "O": {"coordination": 3.3, "bond_A": 2.149, "bader_charge_e": -1.36}}, "mean_anion_shifts_from_fluorite_A": {"tetragonal_along_a": 0.212, "polar_along_c": 0.83, "antipolar_along_c": 0.838}}, "gap_eV": {"r²SCAN+rVV10": 4.08, "HSE06": 5.19}}}, "changes": {"from": "Hf0.5Zr0.5O2, stress-free", "the barrier to uniform reversal across the cation planes, in meV per formula unit": {"r²SCAN+rVV10": 9.9, "r²SCAN": 4.6, "PBEsol": 4.9, "HSE06": 2.0, "methods_agree_on_the_sign": "too close to tell among these, but there is no value in LDA"}, "the barrier on the lowest free path found, in meV per formula unit": {"methods_agree_on_the_sign": "yes"}, "the polarisation that reverses across the cation planes, in μC/cm²": {"r²SCAN+rVV10": 2.1, "r²SCAN": 1.5, "PBEsol": 3.0, "methods_agree_on_the_sign": "yes among these, but there is no value in LDA"}}, "r²SCAN+rVV10_structure_at_the_top_across_the_cation_planes": {"cell_A": [[10.613, 0.0, 0.0], [0.0, 10.067, 0.0], [0.0, 0.0, 10.237]], "fractional_positions": {"La": "0.0043 0.0018 0.9806; 0.5014 0.4987 0.4708", "Hf": "0.0183 0.0090 0.4848; 0.9833 0.2419 0.7266; 0.0178 0.5121 0.4969; 0.9889 0.7284 0.2311; 0.2519 0.2331 0.4668; 0.2446 0.7291 0.4759; 0.4863 0.2422 0.2179; 0.4898 0.2299 0.7330; 0.5139 0.5141 0.9785; 0.4919 0.7437 0.2114; 0.7338 0.0188 0.7029; 0.7640 0.2294 0.9705; 0.7800 0.2555 0.4727; 0.7639 0.7271 0.9701", "Zr": "0.9859 0.2415 0.2339; 0.0123 0.5122 0.9771; 0.9778 0.7416 0.7360; 0.2365 0.0094 0.2121; 0.2343 0.0133 0.7263; 0.2632 0.2408 0.9644; 0.2375 0.5114 0.7300; 0.2680 0.7488 0.9727; 0.5178 0.0137 0.9890; 0.5274 0.0336 0.4703; 0.7396 0.0078 0.2368; 0.7385 0.5144 0.2413; 0.7310 0.5094 0.7108; 0.7683 0.7419 0.4716", "Gd": "0.2434 0.5054 0.2125; 0.4922 0.7501 0.7377", "O": "0.1365 0.1693 0.1091; 0.1251 0.1380 0.3527; 0.1239 0.1509 0.6012; 0.1273 0.1507 0.8434; 0.0484 0.4206 0.1969; 0.2116 0.4241 0.5140; 0.0579 0.4226 0.7121; 0.1866 0.4219 0.9742; 0.1211 0.6614 0.0963; 0.1205 0.6342 0.3565; 0.1192 0.6539 0.6061; 0.1259 0.6421 0.8487; 0.0634 0.9116 0.2216; 0.2167 0.9221 0.4902; 0.0569 0.9241 0.7071; 0.2106 0.9344 0.9900; 0.3784 0.1066 0.1006; 0.3769 0.0976 0.3487; 0.3795 0.1431 0.5911; 0.3825 0.0967 0.8523; 0.3475 0.3415 0.3237; 0.3217 0.3298 0.7717; 0.4238 0.3414 0.0409; 0.3841 0.6120 0.0939; 0.3783 0.6495 0.3492; 0.3604 0.6323 0.6020; 0.3768 0.5899 0.8538; 0.3182 0.8362 0.2032; 0.2962 0.8360 0.7703; 0.4616 0.8255 0.9809; 0.6264 0.1460 0.1049; 0.6254 0.1672 0.3550; 0.6297 0.1715 0.5934; 0.6229 0.1293 0.8496; 0.5678 0.4209 0.2421; 0.7104 0.4360 0.4829; 0.5520 0.4139 0.7076; 0.6713 0.3966 0.9651; 0.6283 0.6371 0.0996; 0.6311 0.6624 0.3446; 0.6345 0.6582 0.5973; 0.6322 0.6322 0.8548; 0.5570 0.9269 0.2584; 0.6995 0.9327 0.4701; 0.5422 0.9498 0.6608; 0.6985 0.9128 0.0108; 0.8643 0.1235 0.1149; 0.8812 0.0934 0.3580; 0.8796 0.1014 0.5976; 0.8577 0.1064 0.8381; 0.8116 0.3310 0.2706; 0.9652 0.3229 0.4763; 0.8100 0.3270 0.7005; 0.9339 0.3261 0.9557; 0.8699 0.6016 0.1019; 0.8836 0.5972 0.3568; 0.8781 0.6082 0.6014; 0.8688 0.5815 0.8434; 0.8181 0.8275 0.2431; 0.9500 0.8269 0.4803; 0.7930 0.8344 0.7350; 0.9436 0.7917 0.9419"}}, "notes_on_the_results": {"doubts": ["In LDA, the reversed state of the route across the cation planes relaxed to a structure nearer to the tetragonal phase. It ended 0.31 Å rms from the pure tetragonal phase, with 3 atoms over 0.7 Å from its sites, and 41% of the way to the polar phase."]}, "run_times": ["tighter r²SCAN+rVV10 relaxations of the phases in our DFT code, 12 runs (94 atoms): 63 to 106 s each on 8 vCPUs (AMD EPYC 9755).", "one route's r²SCAN+rVV10 relaxations and elastic bands in our DFT code, with starts and steps from PET-MAD, 3 runs (94 atoms): 611 to 1,570 s each on 8 vCPUs (AMD EPYC 9755).", "a search for paths with PET-MAD, and its r²SCAN+rVV10 saddles in our DFT code, 2 runs (94 atoms): 931 to 1,195 s each on 16 vCPUs (AMD EPYC 9755).", "r²SCAN+rVV10 single points in our DFT code, with a search for lower electronic states and Bader charges (94 atoms): 1,564 s on 8 vCPUs (AMD EPYC 9755).", "the phases, bands and saddle relaxed again in r²SCAN, in our DFT code, with steps from PET-MAD (94 atoms): 1,120 s on 8 vCPUs (AMD EPYC 9755).", "tighter r²SCAN relaxations of the phases in our DFT code (94 atoms): 309 s on 8 vCPUs (AMD EPYC 9755).", "r²SCAN single points in our DFT code, with a search for lower electronic states (94 atoms): 558 s on 8 vCPUs (AMD EPYC 9755).", "the phases, bands and saddle relaxed again in PBEsol, in our DFT code, with steps from PET-MAD (94 atoms): 994 s on 8 vCPUs (AMD EPYC 9755).", "tighter PBEsol relaxations of the phases in our DFT code (94 atoms): 280 s on 8 vCPUs (AMD EPYC 9755).", "PBEsol single points in our DFT code, with a search for lower electronic states (94 atoms): 368 s on 8 vCPUs (AMD EPYC 9755).", "the phases, bands and saddle relaxed again in LDA, in our DFT code, with steps from PET-MAD (94 atoms): 488 s on 8 vCPUs (AMD EPYC 9755).", "tighter LDA relaxations of the phases in our DFT code (94 atoms): 169 s on 8 vCPUs (AMD EPYC 9755).", "LDA single points in our DFT code, with a search for lower electronic states (94 atoms): 351 s on 8 vCPUs (Intel Xeon 6975P-C).", "HSE06 single points in our DFT code, with a search for lower electronic states (94 atoms): 65 s on one H100.", "r²SCAN+rVV10 single points in our DFT code, with a search for lower electronic states and Berry phases (94 atoms): 1,813 s on 8 vCPUs (AMD EPYC 9755).", "r²SCAN single points in our DFT code, with a search for lower electronic states and Berry phases (94 atoms): 872 s on 8 vCPUs (AMD EPYC 9755).", "PBEsol single points in our DFT code, with a search for lower electronic states and Berry phases (94 atoms): 627 s on 8 vCPUs (AMD EPYC 9755).", "r²SCAN+rVV10 single points in our DFT code, with a search for lower electronic states, 2 runs (94 atoms): 224 to 239 s each on 8 vCPUs (AMD EPYC 9755)."]}